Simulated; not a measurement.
{"formula": "CoV2O6", "space_group": "C2/c", "property": "electric field gradients and quadrupole couplings", "method": {"name": "r²SCAN+U (U = 2.3 eV on Co and 1 eV on V)", "program": "dft", "known_error": "In our tests on 74 crystals, none a known magnet or with a U, 83 quadrupole couplings lay typically 10% from the measured ones, but small ones can be far off, and in four salts with nearly degenerate d orbitals Fe's Mössbauer splittings were mostly 1.6 to 3 times too large."}, "notes": ["The gradients are for atoms at rest. Vzz is the tensor's principal value of largest size. A coupling is the size of eQVzz/h, for the isotope's tabulated quadrupole moment Q (Stone, IAEA, INDC(NDS)-0833, 2021). A site's number counts its element's sites in the structure's order.", "The gradients are those of the magnetic state, whose order, uneven filling of the orbitals or slight distortion can give a site a gradient or an asymmetry that the structure's symmetry forbids. Where it makes a site's atoms differ, the largest is given. An NQR line leaves out the hyperfine field of that order, which would split it.", "The remaining notes are on the crystal's structure and ground state.", "In our tests on oxides, the gap in r²SCAN with a U missed measured ones by 0.5 eV on average, and was about as often too wide as too narrow.", "r²SCAN+U can choose the wrong magnetic order, or give one to a crystal that really has none."], "caution": "Some of these results are doubtful; see the notes after them.", "structure": {"cell": {"a": 9.936, "b": 8.926, "c": 5.78, "beta": 110.71}, "sites": [["Co", "4e", 0, 0.0868, 0.25], ["V", "8f", 0.2048, 0.4084, 0.2406], ["O", "8f", 0.1143, 0.0819, 0.6432], ["O", "8f", 0.1404, 0.4919, 0.9448], ["O", "8f", 0.148, 0.2338, 0.2215]], "relaxed_in": "r²SCAN+U (U = 2.3 eV on Co and 1 eV on V)", "starting_structure": "a calculated one from the Alexandria database"}, "values": {"sites": {"Co": {"Vzz_1e21_V_per_m2": 7.69, "asymmetry": 0.83, "isotope": "59Co", "quadrupole_coupling_size_MHz": 78.1, "highest_NQR_line_MHz": 15.5}, "V": {"Vzz_1e21_V_per_m2": -3.84, "asymmetry": 0.31, "Vzz_axis": "at 20° to its shortest bond (to O)", "isotope": "51V", "quadrupole_coupling_size_MHz": 4.83, "highest_NQR_line_MHz": 1.02}, "O1": {"Vzz_1e21_V_per_m2": -4.23, "asymmetry": 0.1, "isotope": "17O", "quadrupole_coupling_size_MHz": 2.62, "highest_NQR_line_MHz": 0.784}, "O2": {"Vzz_1e21_V_per_m2": 3.96, "asymmetry": 0.19, "isotope": "17O", "quadrupole_coupling_size_MHz": 2.45, "highest_NQR_line_MHz": 0.73}, "O3": {"Vzz_1e21_V_per_m2": 3.1, "asymmetry": 0.81, "isotope": "17O", "quadrupole_coupling_size_MHz": 1.92, "highest_NQR_line_MHz": 0.524}}}, "ground_state": {"method": "r²SCAN+U", "program": "dft", "energy_above_hull_meV_per_atom": 0, "magnetic_order": "ferromagnetic", "kind_of_order_is_decided_in_this_method": false}, "notes_on_the_results": {"notes": ["By Löwdin's projections, V's d orbitals hold 3.21 electrons, and dxy + dx²−y² − (dxz + dyz)/2 − dz² is −0.19, with z along the axis of Vzz. These counts move charge from anions to cations, so they compare only between sites with like neighbours, and to about 0.03 electron. A positive imbalance makes Vzz more positive, but uneven p orbitals, which aren't counted, often outweigh it.", "Where the asymmetry is near 1, Vzz's sign and axis say little.", "The remaining notes are on the crystal's structure and ground state.", "The magnetic order is undecided, since the lowest states are too close to rank with confidence.", "The gap depends on the order: in r²SCAN+U and on the same k-points, another state, with opposed spins and no net moment, has a gap that is 0.07 eV wider.", "The electrons with a U may settle in several states, and this is the lowest that a search found in this cell."]}, "run_times": {"this_property": ["r²SCAN+U single point with electric field gradients (18 atoms, 224 k-points, spin-polarised): 29 s on 16 vCPUs (AMD EPYC).", "r²SCAN+U single point (18 atoms, 224 k-points, spin-polarised): 45 s on 16 vCPUs (AMD EPYC).", "Together these used 20 vCPU-minutes."]}}